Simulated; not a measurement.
{"formula": "Ti4CuAl3", "space_group": "Pmma", "property": "electric field gradients and quadrupole couplings", "method": {"name": "r²SCAN", "program": "dft", "known_error": "In our tests on 74 crystals, none a known magnet or with a U, 83 quadrupole couplings lay typically 10% from the measured ones, but small ones can be far off, and in four salts with nearly degenerate d orbitals Fe's Mössbauer splittings were mostly 1.6 to 3 times too large."}, "notes": ["The gradients are for atoms at rest. Vzz is the tensor's principal value of largest size. A coupling is the size of eQVzz/h, for the isotope's tabulated quadrupole moment Q (Stone, IAEA, INDC(NDS)-0833, 2021). A site's number counts its element's sites in the structure's order.", "The gradients are those of the magnetic state, whose order, uneven filling of the orbitals or slight distortion can give a site a gradient or an asymmetry that the structure's symmetry forbids. Where it makes a site's atoms differ, the largest is given. An NQR line leaves out the hyperfine field of that order, which would split it.", "The remaining notes are on the crystal's structure and ground state.", "r²SCAN can give a metal moments that are too large, or that the real one lacks, and can choose the wrong order."], "structure": {"cell": {"a": 9.175, "b": 5.567, "c": 4.918}, "sites": [["Ti", "4g", 0, 0.2464, 0], ["Ti", "4k", 0.25, 0.2425, 0.314], ["Cu", "2c", 0, 0, 0.5], ["Al", "2d", 0, 0.5, 0.5], ["Al", "2e", 0.25, 0, 0.8099], ["Al", "2f", 0.25, 0.5, 0.8169]], "relaxed_in": "r²SCAN", "starting_structure": "a calculated one from the Alexandria database"}, "values": {"sites": {"Ti1": {"Vzz_1e21_V_per_m2": 1.74, "asymmetry": 0.29, "isotope": "49Ti", "quadrupole_coupling_size_MHz": 10.4, "highest_NQR_line_MHz": 2.2}, "Ti2": {"Vzz_1e21_V_per_m2": -1.17, "asymmetry": 0.61, "isotope": "49Ti", "quadrupole_coupling_size_MHz": 7.01, "highest_NQR_line_MHz": 1.44}, "Cu": {"Vzz_1e21_V_per_m2": -4.67, "asymmetry": 0.11, "Vzz_axis": "at 89° to its shortest bond (to Al)", "isotope": "63Cu", "quadrupole_coupling_size_MHz": 24.9, "highest_NQR_line_MHz": 12.5}, "Al1": {"Vzz_1e21_V_per_m2": -2.39, "asymmetry": 0.21, "isotope": "27Al", "quadrupole_coupling_size_MHz": 8.46, "highest_NQR_line_MHz": 2.51}, "Al2": {"Vzz_1e21_V_per_m2": -1.42, "asymmetry": 0.64, "isotope": "27Al", "quadrupole_coupling_size_MHz": 5.02, "highest_NQR_line_MHz": 1.41}, "Al3": {"Vzz_1e21_V_per_m2": 1.11, "asymmetry": 0.75, "isotope": "27Al", "quadrupole_coupling_size_MHz": 3.94, "highest_NQR_line_MHz": 1.09}}}, "ground_state": {"method": "r²SCAN", "program": "dft", "energy_above_hull_meV_per_atom": 42, "magnetic_order": "antiferromagnetic"}, "notes_on_the_results": {"notes": ["Among the atoms of Cu, Vzz lies along 2 different directions.", "By Löwdin's projections, Cu's d orbitals hold 9.65 electrons, and dxy + dx²−y² − (dxz + dyz)/2 − dz² is 0.00, with z along the axis of Vzz. These counts move charge from anions to cations, so they compare only between sites with like neighbours, and to about 0.03 electron. A positive imbalance makes Vzz more positive, but uneven p orbitals, which aren't counted, often outweigh it.", "At Ti1, Ti2, Al1, Al2 and Al3, a coarser mesh of k-points may change the gradient by up to a quarter, or by 0.04 × 10²¹ V/m² where it is small."]}, "run_times": {"this_property": ["r²SCAN single point with electric field gradients, 2 runs (32 atoms, spin-polarised): 39 s (108 k-points) and 53 s (240 k-points) on 16 vCPUs (AMD EPYC).", "r²SCAN single point (32 atoms, 192 k-points, spin-polarised): 69 s on 16 vCPUs (AMD EPYC).", "Together these used 43 vCPU-minutes."]}}